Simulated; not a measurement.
{"material": "amorphous Ge₂₉Se₄₆S₂₅", "nominal_atomic_percent": {"Ge": 29.0, "S": 25.0, "Se": 46.0}, "how_its_cells_were_made": "A learned potential (a NEP) cooled 6 melts of about 100 atoms (starting temperature 1200 K) at 0.7 K/ps, under 0.3 GPa, and another, PET-MAD, annealed them. VASP, in r²SCAN+rVV10 without spin, then relaxed each glass's atoms and volume at 0 K. The melts were cooled under a load, which was chosen to bring six trial glasses near their measured densities. So fast a quench leaves more disorder than a real glass has, and the composition may really crystallise or unmix.", "cell": "Number 3 of 6. One cell's values scatter about the glass's.", "atoms_in_the_cell": {"Ge": 29, "S": 25, "Se": 46}, "structure": {"method": "A learned potential's quench, last relaxed in r²SCAN+rVV10 by our DFT code.", "cubic_cell_side_angstrom": 14.649, "positions_angstrom": {"Ge": [[7.27, 13.74, 3.88], [0.19, 12.79, 4.04], [10.41, 3.82, 14.43], [13.78, 13.2, 9.4], [3.68, 1.63, 11.78], [7.8, 6.9, 1.25], [5.54, 4.27, 6.89], [9.0, 13.51, 13.1], [3.68, 13.4, 4.33], [10.81, 8.94, 2.12], [1.62, 13.3, 7.13], [13.1, 14.62, 6.32], [14.28, 5.51, 9.95], [3.97, 9.83, 10.35], [7.48, 6.19, 4.72], [14.25, 6.71, 1.17], [11.48, 0.71, 14.58], [8.74, 7.75, 7.82], [1.35, 8.2, 8.31], [2.37, 11.21, 1.87], [6.58, 11.37, 12.09], [3.47, 10.59, 13.82], [12.38, 7.93, 8.2], [9.54, 11.21, 3.59], [4.71, 2.47, 9.08], [12.1, 13.82, 11.64], [14.44, 5.58, 6.45], [6.09, 7.44, 9.02], [13.36, 5.45, 13.4]], "S": [[11.5, 2.39, 13.14], [12.51, 12.9, 7.61], [13.31, 0.52, 10.34], [14.55, 4.18, 8.18], [0.8, 11.67, 5.85], [2.75, 2.98, 14.44], [9.37, 0.05, 0.3], [14.25, 7.51, 13.73], [9.77, 9.04, 4.1], [1.5, 4.71, 3.35], [1.6, 0.83, 12.09], [5.32, 11.6, 10.26], [8.09, 6.72, 9.7], [12.85, 13.74, 4.26], [3.64, 3.59, 10.7], [12.83, 11.85, 10.9], [6.78, 13.45, 12.93], [2.61, 9.27, 0.77], [12.75, 13.74, 13.78], [9.84, 1.13, 6.97], [14.02, 4.55, 0.68], [6.15, 4.38, 4.76], [8.92, 6.01, 6.42], [5.09, 8.01, 10.93], [1.3, 12.71, 9.25]], "Se": [[10.48, 9.31, 8.07], [14.07, 9.57, 8.34], [10.88, 3.26, 2.08], [3.16, 9.74, 8.13], [7.56, 11.86, 2.46], [7.53, 12.86, 6.07], [1.25, 1.39, 14.23], [1.59, 7.08, 6.22], [2.21, 10.18, 11.87], [3.72, 2.76, 6.93], [1.77, 14.43, 3.38], [5.26, 0.21, 3.4], [8.98, 5.73, 2.91], [5.75, 9.97, 13.82], [11.3, 11.29, 1.98], [12.34, 6.64, 6.24], [9.89, 14.45, 11.14], [7.35, 5.69, 13.86], [9.14, 8.69, 0.44], [9.8, 12.46, 5.6], [11.01, 5.89, 13.45], [9.84, 11.31, 13.31], [4.62, 1.88, 13.96], [1.53, 6.88, 10.25], [5.67, 7.44, 2.16], [3.85, 11.12, 3.71], [8.87, 0.8, 3.43], [6.86, 9.13, 7.48], [11.88, 1.95, 6.72], [12.48, 1.55, 1.88], [4.51, 6.16, 7.85], [4.72, 0.33, 10.07], [6.23, 8.17, 4.34], [0.62, 0.77, 6.82], [8.69, 10.59, 11.38], [6.9, 3.25, 8.53], [0.06, 11.16, 2.35], [12.18, 6.58, 10.13], [2.98, 12.71, 0.13], [12.63, 7.54, 2.72], [14.4, 4.06, 11.79], [8.57, 2.02, 5.41], [3.92, 13.51, 6.71], [14.31, 4.24, 4.48], [1.52, 6.78, 2.62], [8.03, 3.54, 14.42]]}}, "density": {"method": "The volume that VASP's r²SCAN+rVV10 gave after the learned potential's quench.", "known_error": "It was about 4% under the measured density in 32 chalcogenide glasses and films.", "g_per_cm3": 3.45}, "thermal_conductivity": {"method": "Calculated by the harmonic theory of Allen and Feldman, in r²SCAN+rVV10 without spin, by our plane-wave PAW DFT code. That relaxed the cell's atoms again at its volume, to 0.003 eV/Å, and found its force constants by perturbation theory, at 300 eV and Γ. They were interpolated to 4×4×4 wavevectors, with the long-ranged forces of the Born charges. A mode's diffusivity sums its couplings to the others by the heat flux, and we gave that sum's delta function a Gaussian's standard deviation of 0.49 meV, which is four spacings of the lower half of the modes. The modes have Bose–Einstein statistics, and the structure is frozen at every temperature. Anharmonicity, the long free paths of sound waves, any electrons' heat and a film's interfaces are left out.", "known_error": "It usually reads low, and it failed its check on changes. For about 35 chalcogenide glasses and films at room temperature, it gave a median of about 0.75 of the measured value, and 0.6 to 1.15 for eight in ten. Most bulk selenides read about 0.7, as did Ge₂Sb₂Te₅, the best-measured film, while one laboratory's films and two Te-rich glasses mostly read high. It followed the changes among bulk Ge–Ga–Se glasses, but among like tellurides it did worse than assuming none. Other temperatures are unchecked, and many such glasses soften or crystallise below 600 K.", "at_300_k_w_per_m_k": 0.133, "along_x_y_and_z_at_300_k_w_per_m_k": [0.159, 0.0945, 0.145], "by_temperature_w_per_m_k": {"100 K": 0.116, "150 K": 0.125, "200 K": 0.129, "250 K": 0.132, "300 K": 0.133, "400 K": 0.135, "500 K": 0.135, "600 K": 0.136}}, "dielectric_response": {"method": "Perturbation theory in r²SCAN+rVV10 by our DFT code, on one shifted k-point, with the ions' part from the harmonic modes at Γ. One soft mode can dominate that part in a cell.", "known_error": "These weren't checked against measurements, and defect levels in a quenched cell's gap can inflate them. In 99 chalcogenide cells the electronic constant was a median 6% above that of a method in VASP, and the static one 9%.", "electronic_dielectric_constant": 4.71, "static_dielectric_constant": 6.08, "mean_born_charges_e": {"Ge": 2.31, "S": -1.17, "Se": -0.82}}, "run_times": ["r²SCAN+rVV10 relaxation, perturbation theory with a field and Allen–Feldman sums in our DFT code (100 atoms): 983 s on 16 vCPUs (AMD EPYC)."]}